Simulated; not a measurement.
{"formula": "C7H10ClN", "space_group": "Pca2_1", "property": "orbital make-up of the electronic states", "method": {"name": "r²SCAN+rVV10, with Löwdin's projections of the states", "program": "our DFT code", "known_error": "In our tests on 61 crystals, our DFT code and VASP agreed within 0.05 eV on a centre and 1 point on a share nine times in ten, but another choice of orbitals often changes a share by 10 to 60% of itself, and typically moves a centre by 0.1 eV, or by 0.3 for an early metal's d and 0.7 for a metal's p."}, "notes": ["Our DFT code projects the states on free atoms' orbitals, made orthogonal by Löwdin's method, and our own script averages over energy, so counts and shares are approximate.", "A shell's centre is the mean energy of the middle 80% of its filled states, over all its element's atoms, and its marks are the means around their 10% and 90% points. Its count includes its share of the bonds, so a formally empty shell has one too.", "Energies are from the valence-band top, and states are counted down to −12 eV. A shell may have gaps between its marks, so its centre is a mean and needn't be a level. Weight in a distant band can pull a mark far out, and the centre too.", "The shares of the highest filled and the lowest empty state are means over any states that are degenerate with them. Those within 0.3 eV can differ, since a flatter band nearby can outweigh that state.", "The rest of the states lies in shells that aren't named, such as most elements' outer s, or in no orbital, as between the atoms.", "The remaining notes are on the crystal's structure and ground state.", "In a crystal of molecules, the gap in r²SCAN+rVV10 was typically 35 to 45% narrower than by G₀W₀ in our tests."], "caution": "Some of these results are doubtful; see the notes after them.", "structure": {"cell": {"a": 15.394, "b": 5.353, "c": 8.511}, "sites": [["C", "4a", 0.1294, 0.199, 0], ["C", "4a", 0.1648, 0.8206, 0.1671], ["C", "4a", 0.1607, 0.8661, 0.6047], ["C", "4a", 0.1919, 0.0197, 0.0737], ["C", "4a", 0.19, 0.6659, 0.6938], ["C", "4a", 0.222, 0.6444, 0.2267], ["C", "4a", 0.219, 0.0403, 0.5461], ["H", "4a", 0.0358, 0.7743, 0.1009], ["H", "4a", 0.0505, 0.9554, 0.2633], ["H", "4a", 0.0602, 0.6408, 0.2734], ["H", "4a", 0.0751, 0.2467, 0.0769], ["H", "4a", 0.1024, 0.1179, 0.8925], ["H", "4a", 0.0919, 0.8861, 0.5799], ["H", "4a", 0.1442, 0.5297, 0.7379], ["H", "4a", 0.1624, 0.372, 0.9691], ["H", "4a", 0.1971, 0.4921, 0.2976], ["H", "4a", 0.1948, 0.1945, 0.4762], ["N", "4a", 0.0724, 0.7968, 0.2038], ["Cl", "4a", 0.0239, 0.2993, 0.3859]], "relaxed_in": "r²SCAN+rVV10", "starting_structure": "a measured one from the Crystallography Open Database"}, "values": {"filled_shells": {"C 2p": {"electrons_per_atom": 2.9, "centre_eV": -4.21, "lower_mark_eV": -8.9, "upper_mark_eV": -0.5}, "H 1s": {"electrons_per_atom": 0.6, "centre_eV": -5.64, "lower_mark_eV": -10.0, "upper_mark_eV": -2.6}, "N 2p": {"electrons_per_atom": 3.9, "centre_eV": -7.68, "lower_mark_eV": -9.4, "upper_mark_eV": -4.1}, "Cl 3p": {"electrons_per_atom": 5.7, "centre_eV": -1.0, "lower_mark_eV": -1.5, "upper_mark_eV": -0.6}}, "shares_within_0.3_eV_of_the_valence_band_top_percent": {"C 2p": 84, "Cl 3p": 10, "H 1s": 4, "N 2p": 1, "the rest": 1}, "shares_within_0.3_eV_of_the_conduction_band_bottom_percent": {"C 2p": 88, "H 1s": 5, "the rest": 7}, "shares_of_the_highest_filled_state_percent": {"C 2p": 94, "Cl 3p": 3, "H 1s": 3}, "shares_of_the_lowest_empty_state_percent": {"C 2p": 85, "H 1s": 7, "the rest": 7}}, "ground_state": {"method": "r²SCAN+rVV10", "program": "our DFT code", "energy_above_hull_meV_per_atom": 123, "magnetic_order": "none"}, "notes_on_the_results": {"notes": ["What a shell has below the lowest energy that is counted, as in the 2s bands of N, O and F, is left out, so its count can be short. That limit may run through a band here, so the marks and centres of H 1s may depend on it."]}, "run_times": {"this_property": ["Our DFT code, r²SCAN+rVV10 single point with density of states (76 atoms, 45 k-points, 308-point k-mesh for the density of states): 5.1 min on 16 vCPUs (Intel Xeon)."]}}